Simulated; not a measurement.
{"formula": "Y4SiN3", "space_group": "P6_3/mmc", "property": "optical response and colour of a metal", "method": {"name": "r²SCAN", "program": "dft", "known_error": "In our tests on 21 metals, its reflectance near 633 nm missed the measured one by 4 percentage points in the median, but by 19 to 28 in copper, TiN and AuAl₂, and in an earlier test by 38 in VN."}, "notes": ["The spectrum is that of independent particles, without local fields or spin–orbit coupling. The free electrons' damping isn't calculated, but taken as 0.1 eV. The transitions between bands are smeared by 0.1 eV, and their lifetimes, which would smooth peaks and dips, are left out.", "A reflectance is a flat surface's at normal incidence, and the colour is that of its mirror reflection in daylight. They and ε are means over polarisations. The film is free-standing and has that mean ε, and the sunlight is AM1.5G. The sphere is far smaller than the wavelength, and a value for a range is a mean over photon energy.", "The lowest plasmon is taken as the first energy at which ε₁ rises through zero with an ε₂ under 2, or under 5 if that zero is sharp. The strongest peak of energy loss can lie far higher. Over 8 eV ε₁ often grazes zero, so the plasmon can be many eV wide, and another zero could have counted. Its energy hasn't been tested against measurement."], "structure": {"cell": {"a": 3.486, "c": 25.508}, "sites": [["Y", "4e", 0, 0, 0.1624], ["Y", "4f", "1/3", "2/3", 0.054], ["Si", "2c", "1/3", "2/3", 0.25], ["N", "2a", 0, 0, 0], ["N", "4f", "1/3", "2/3", 0.6125]], "relaxed_in": "r²SCAN", "starting_structure": "a calculated one from the Open Quantum Materials Database"}, "values": {"unscreened_plasma_energy_of_free_electrons_eV": 3.09, "least_unscreened_plasma_energy_over_polarisations_eV": 1.32, "polarisation_of_plasmon_and_onset": "across c", "lowest_plasmon_eV": 13.15, "interband_onset_eV": null, "reflectance_percent": {"450 nm": 30, "550 nm": 35, "633 nm": 44, "650 nm": 46}, "permittivity_at_633_nm": {"ε1": -1.6, "ε2": 6.9}, "interband_ε2": {"0.5 eV": 25, "0.75 eV": 22, "1 eV": 24, "1.25 eV": 20, "1.5 eV": 13, "2 eV": 6.5, "3 eV": 6.2, "5 eV": 4.6}, "plasmonic_quality_−ε1/ε2_at_633_nm": 0.23, "colour_CIELAB": {"L*": 66, "a*": 9, "b*": 9, "C*": 13}, "sunlight_absorbed_by_an_opaque_piece_percent": 54, "daylight_through_a_10_nm_film_percent": 58, "width_of_hyperbolic_range_eV": 0.0, "absorption_of_a_small_sphere_in_water_um2_per_um3": {"400 to 700 nm": 26, "700 to 1350 nm": 8.9}, "mean_interband_ε2_from_800_to_2500_nm": 21}, "ground_state": {"method": "r²SCAN", "program": "dft", "energy_above_hull_meV_per_atom": 115, "magnetic_order": "none"}, "notes_on_the_results": {"notes": ["The free electrons' plasma energy is 3.09 eV (3.7 across c and 1.3 along c). The plasmon is given for light polarised across c, where the crystal conducts best. That polarisation's ε₁ first rises through zero at 2.39 eV, but with an ε₂ of 4.7 that is too damped to count as a plasmon. With such a loss a zero counts only if its width is under a fifth of its energy, and this one's width is 0.92 eV. The lowest zero that is sharp, or has little loss, is the plasmon at 13.15 eV.", "Up to 8 eV, the mean ε₂ of the transitions between bands has local peaks of 6.4 at 2.9 eV and 6.0 at 3.8 eV. For light polarised across c, the ε₂ of the transitions between bands is already over 1 at 0.3 eV, the lowest energy that is looked at, so no onset is given. A clear window, in which it stays under 1 just above the plasmon, is looked for only where the plasmon lies under 5 eV.", "At 633 nm, by axis, ε is −4.5 + 7.7i across c and 4.2 + 5.4i along c. Depending on the polarisation, it reflects 54% across c and 25% along c, a contrast of 29 points.", "Between 0.5 and 5 eV, a small sphere of it in water absorbs with its most prominent peak at 2.24 eV, where its cross-section for each volume is 32 μm² per μm³ and ε is −1.8 + 5.0i for the polarisation that absorbs most. By 5 eV that cross-section has risen further, to 42. The sphere's plasmon needs ε₁ near −3.5 and a small ε₂.", "From 0.3 eV, the lowest energy that is looked at, to 1.22 eV, ε₁ is negative for one polarisation and positive for another, and that is the widest of several such stretches. But to count as hyperbolic it has to be larger in size than ε₂ in both, and no such range is 0.05 eV wide. Within that stretch it comes nearest at 0.52 eV, where ε is −26 + 37i across c and 14 + 20i along c."]}, "run_times": {"this_property": ["r²SCAN single point with independent-particle optics (16 atoms, 294 k-points, 120 empty bands): 38 min on 4 vCPUs (AMD EPYC)."]}}